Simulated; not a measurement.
{"material": "I4/mmm Mn₂Au(001) on Fm-3m Co(100)", "family": "joints between two conductors", "design": {"substrate": "Co Fm-3m", "film": "Mn2Au", "fit": 1}, "method": "One abrupt interface between two stoichiometric slabs in vacuum, at 0 K, with the film strained to the substrate. Indices are on the axes of each space group's standard setting. Each crystal was relaxed beforehand in r²SCAN+rVV10 in VASP. The learned potential PET-MAD ranked its faces and endings, and with D3 chose the arrangement, and but for magnetic metals and some other magnets set the film's thinning and inner displacements and each slab's far face, which DFT holds as they are. r²SCAN+rVV10 in our DFT code (PAW, 480 eV, dipole correction) relaxed up to 6 Å on each side of the interface, and the same atoms of each slab alone, for up to three pairs of endings. The values are those of the pair with the highest work of separation less the cost of its two cuts, which is the potential's less what the bare slabs gain in DFT.", "check_against_measurements": {"summary": "The works were compared with published values for 30 pairs. The 6 pairs of solid elements, whose values rest on estimated surface energies, were 0.27 J/m² off (root mean square), but the 24 of a metal on a carbide, nitride or boride, mostly measured as liquid drops and then raised by 28% (the median by which the solid metals' calculated surface energies exceed their liquids' measured surface tensions), were 1.3 J/m² too high on average, and their differences hardly beat predicting none (1.15 against 1.26 J/m²). The work functions of 41 faces, nearly all of elements, were 0.31 eV off, and 0.11 eV too low on average. Works between other compounds, and the distance, are unchecked. About a fifth of the library was added after this comparison: most of its magnets, ordered alloys and semimetals, every crystal of over 24 atoms, and those with Pr, Nd or a noble gas.", "properties": {"work of separation": {"bar": "missed, with an error in a change of 1.18 J/m², against a bar of 0.45 and 1.44 for predicting no change", "least_change_taken_as_resolved": "1.45 J/m²"}, "contact potential": {"bar": "missed, with an error in a change of 0.41 eV, against a bar of 0.30 and 0.82 for predicting no change", "least_change_taken_as_resolved": "0.45 eV"}}}, "warnings": ["r²SCAN often makes a magnetic metal's moments too large, as it may Mn₂Au's.", "Only one relative direction of the two magnets' spins was tried.", "Nothing tests how far the two crystals would react in time, or whether this interface could be grown. Other faces, endings or oxygen contents can give very different values."], "substrate": {"formula": "Co", "space_group": "Fm-3m", "lattice_lengths_A": [3.502, 3.502, 3.502], "face": "(100)", "cells_in_the_ending": 1, "outer_planes_before_relaxing": "Co, Co at 1.8 Å", "bare_work_function_eV": 4.53}, "film": {"formula": "Mn2Au", "space_group": "I4/mmm", "lattice_lengths_A": [3.306, 3.306, 8.453], "face": "(001)", "cells_in_the_ending": 1, "outer_planes_before_relaxing": "Mn, Mn at 1.4 Å, Au at 2.8 Å", "on_the_relaxed_bare_face": "each element's outermost atom lies at a depth of 0.0 Å for Mn and 2.8 Å for Au", "space_group_note": "The group is that without the spins. The cell was relaxed in a magnetic order of lower symmetry.", "note": "The lattice lengths are the unstrained crystal's, and the bare levels the strained film's.", "bare_work_function_eV": 3.97}, "fit": "5 cells of Mn₂Au(001) on 9 of Co(100), with [120] along [011], in 55.2 Å² and 108 atoms; the film is strained by +0.5% and +0.5% in the plane and −0.5% along its normal", "values": {"work_of_separation_J_per_m2": 3.45, "shortest_distance_across_A": 2.32, "contact_potential_eV": -0.55}, "standard_errors": {}, "definitions": {"work_of_separation_J_per_m2": "The energy to part the interface into two relaxed slabs, with the film still strained.", "shortest_distance_across_A": "The shortest distance between an atom of the substrate and one of the film.", "contact_potential_eV": "The film's work function less the substrate's, on the bare faces that join."}, "search": ["the learned potential PET-MAD, with D3's dispersion, relaxed 32 placings of 2 pairs of endings, and has a work of separation of 5.16 J/m² for this one", "Mn₂Au ends, before relaxing and in one cell of its face, in Mn, Mn at 1.4 Å, Au at 2.8 Å", "the potential has no spin, and was given Ni in place of Co and V in place of Mn", "in the search, ferromagnetic Co kept its bulk's structure throughout", "in the search, magnetic Mn₂Au kept its bulk's structure throughout"], "other_endings": [], "bonding": "shortest distance across 2.32 Å (Mn–Co, the film's atom first); contacts within 1.17 times their covalent radii and 0.7 Å of both atoms' shortest: Mn–Co 36.2 per nm² at 2.32–3.09 Å", "magnetism": ["bulk Mn₂Au is antiferromagnetic, with 4.0 µB on Mn, which came lowest from 8 collinear starts in VASP's r²SCAN before it was relaxed, by 216 meV for each magnetic atom; longer and non-collinear orders weren't tried, and the real crystal's may differ", "in our DFT code's spheres, which differ from VASP's, its magnetic atoms nearest the interface have 3.4 to 3.5 µB on Mn, against 4.2 µB on Mn at the bare face; inside the slab they have 4.0 µB on Mn", "Mn₂Au's cells are counted as magnetic ones, and its slab's moments needn't cancel", "with spins started as in the bulk, the joined cell has 114.7 µB, and its parts 121.1"], "moments_of_the_structures_atoms_bohr_magnetons": [2.05, 1.93, 1.95, 1.96, 1.95, 1.99, 1.97, 2.05, 1.93, 1.95, 1.96, 1.96, 1.99, 1.98, 2.05, 1.93, 1.95, 1.97, 1.95, 1.94, 1.97, 2.05, 1.93, 1.95, 1.96, 1.96, 1.98, 1.97, 2.05, 1.93, 1.95, 1.96, 1.94, 1.99, 2.03, 2.05, 1.93, 1.95, 1.97, 1.96, 1.94, 1.96, 2.05, 1.93, 1.95, 1.97, 1.95, 1.95, 1.96, 2.05, 1.93, 1.95, 1.97, 1.96, 1.94, 1.96, 2.05, 1.93, 1.95, 1.95, 1.95, 1.98, 1.96, -0.07, -4.06, 4.0, 0.0, -3.96, 4.0, 0.02, -3.6, 3.37, -0.07, -4.06, 4.0, -0.0, -3.97, 3.91, 0.02, -3.92, 3.4, -0.07, -4.06, 4.0, -0.0, -3.99, 4.0, 0.04, -3.91, 3.53, -0.07, -4.06, 4.0, -0.0, -3.97, 3.99, 0.02, -3.94, 3.39, -0.07, -4.06, 4.0, -0.0, -3.97, 3.99, 0.02, -3.95, 3.38], "structure": {"cell_A": [[7.429, 0.0, 0.0], [0.0, 7.429, 0.0], [0.0, 0.0, 38.4]], "symbols": "Co Co Co Co Co Co Co Co Co Co Co Co Co Co Co Co Co Co Co Co Co Co Co Co Co Co Co Co Co Co Co Co Co Co Co Co Co Co Co Co Co Co Co Co Co Co Co Co Co Co Co Co Co Co Co Co Co Co Co Co Co Co Co Au Mn Mn Au Mn Mn Au Mn Mn Au Mn Mn Au Mn Mn Au Mn Mn Au Mn Mn Au Mn Mn Au Mn Mn Au Mn Mn Au Mn Mn Au Mn Mn Au Mn Mn Au Mn Mn Au Mn Mn", "substrate_atoms": 63, "positions_from_the_learned_potential_A": [[0.0, 0.0, 7.42], [1.24, 1.24, 9.18], [0.0, 0.0, 10.93], [1.24, 1.24, 12.68], [0.0, 0.0, 14.43], [1.24, 1.24, 16.18], [0.0, 0.0, 17.93], [0.0, 2.48, 7.42], [1.24, 3.71, 9.18], [0.0, 2.48, 10.93], [1.24, 3.71, 12.68], [0.0, 2.48, 14.43], [1.24, 3.71, 16.18], [0.0, 2.48, 17.93], [0.0, 4.95, 7.42], [1.24, 6.19, 9.18], [0.0, 4.95, 10.93], [1.24, 6.19, 12.68], [0.0, 4.95, 14.43], [1.24, 6.19, 16.18], [0.0, 4.95, 17.93], [2.48, 0.0, 7.42], [3.71, 1.24, 9.18], [2.48, 0.0, 10.93], [3.71, 1.24, 12.68], [2.48, 0.0, 14.43], [3.71, 1.24, 16.18], [2.48, 0.0, 17.93], [2.48, 2.48, 7.42], [3.71, 3.71, 9.18], [2.48, 2.48, 10.93], [3.71, 3.71, 12.68], [2.48, 2.48, 14.43], [3.71, 3.71, 16.18], [2.48, 2.48, 17.93], [2.48, 4.95, 7.42], [3.71, 6.19, 9.18], [2.48, 4.95, 10.93], [3.71, 6.19, 12.68], [2.48, 4.95, 14.43], [3.71, 6.19, 16.18], [2.48, 4.95, 17.93], [4.95, 0.0, 7.42], [6.19, 1.24, 9.18], [4.95, 0.0, 10.93], [6.19, 1.24, 12.68], [4.95, 0.0, 14.43], [6.19, 1.24, 16.18], [4.95, 0.0, 17.93], [4.95, 2.48, 7.42], [6.19, 3.71, 9.18], [4.95, 2.48, 10.93], [6.19, 3.71, 12.68], [4.95, 2.48, 14.43], [6.19, 3.71, 16.18], [4.95, 2.48, 17.93], [4.95, 4.95, 7.42], [6.19, 6.19, 9.18], [4.95, 4.95, 10.93], [6.19, 6.19, 12.68], [4.95, 4.95, 14.43], [6.19, 6.19, 16.18], [4.95, 4.95, 17.93], [1.89, 0.28, 30.98], [2.63, 2.51, 29.56], [1.89, 0.28, 28.19], [2.63, 2.51, 26.77], [1.89, 0.28, 25.35], [1.14, 5.48, 23.99], [1.89, 0.28, 22.57], [2.63, 2.51, 21.15], [1.89, 0.28, 19.78], [3.37, 4.74, 30.98], [4.12, 6.97, 29.56], [3.37, 4.74, 28.19], [4.12, 6.97, 26.77], [3.37, 4.74, 25.35], [2.63, 2.51, 23.99], [3.37, 4.74, 22.57], [4.12, 6.97, 21.15], [3.37, 4.74, 19.78], [6.34, 6.22, 30.98], [7.09, 1.02, 29.56], [6.34, 6.22, 28.19], [7.09, 1.02, 26.77], [6.34, 6.22, 25.35], [5.6, 3.99, 23.99], [6.34, 6.22, 22.57], [7.09, 1.02, 21.15], [6.34, 6.22, 19.78], [0.4, 3.25, 30.98], [1.14, 5.48, 29.56], [0.4, 3.25, 28.19], [1.14, 5.48, 26.77], [0.4, 3.25, 25.35], [7.09, 1.02, 23.99], [0.4, 3.25, 22.57], [1.14, 5.48, 21.15], [0.4, 3.25, 19.78], [4.86, 1.77, 30.98], [5.6, 3.99, 29.56], [4.86, 1.77, 28.19], [5.6, 3.99, 26.77], [4.86, 1.77, 25.35], [4.12, 6.97, 23.99], [4.86, 1.77, 22.57], [5.6, 3.99, 21.15], [4.86, 1.77, 19.78]], "relaxed_positions_A": [[0.0, 0.0, 7.42], [1.24, 1.24, 9.18], [0.0, 0.0, 10.93], [1.24, 1.24, 12.68], [0.02, -0.0, 14.45], [1.32, 1.18, 16.26], [0.21, -0.19, 18.0], [0.0, 2.48, 7.42], [1.24, 3.71, 9.18], [0.0, 2.48, 10.93], [1.24, 3.71, 12.68], [0.04, 2.47, 14.43], [1.19, 3.63, 16.28], [-0.1, 2.16, 17.99], [0.0, 4.95, 7.42], [1.24, 6.19, 9.18], [0.0, 4.95, 10.93], [1.24, 6.19, 12.68], [0.0, 4.95, 14.44], [1.25, 6.16, 16.12], [-0.21, 4.77, 18.01], [2.48, 0.0, 7.42], [3.71, 1.24, 9.18], [2.48, 0.0, 10.93], [3.71, 1.24, 12.68], [2.49, 0.03, 14.43], [3.77, 1.31, 16.24], [2.82, -0.13, 17.96], [2.48, 2.48, 7.42], [3.71, 3.71, 9.18], [2.48, 2.48, 10.93], [3.71, 3.71, 12.68], [2.48, 2.48, 14.47], [3.65, 3.77, 16.26], [2.53, 2.45, 18.15], [2.48, 4.95, 7.42], [3.71, 6.19, 9.18], [2.48, 4.95, 10.93], [3.71, 6.19, 12.68], [2.47, 4.92, 14.43], [3.72, 6.2, 16.1], [2.16, 5.05, 17.98], [4.95, 0.0, 7.42], [6.19, 1.24, 9.18], [4.95, 0.0, 10.93], [6.19, 1.24, 12.68], [4.97, 0.02, 14.45], [6.22, 1.26, 16.11], [5.16, 0.19, 17.97], [4.95, 2.48, 7.42], [6.19, 3.71, 9.18], [4.95, 2.48, 10.93], [6.19, 3.71, 12.68], [4.93, 2.49, 14.44], [6.18, 3.72, 16.1], [5.08, 2.82, 17.95], [4.95, 4.95, 7.42], [6.19, 6.19, 9.18], [4.95, 4.95, 10.93], [6.19, 6.19, 12.68], [4.95, 4.97, 14.44], [6.21, 6.2, 16.2], [4.8, 5.18, 17.97], [1.82, 0.27, 30.89], [2.57, 2.5, 29.48], [1.82, 0.27, 28.11], [2.57, 2.5, 26.69], [1.82, 0.27, 25.27], [1.08, 5.48, 23.88], [1.79, 0.27, 22.52], [2.57, 2.49, 21.24], [1.66, 0.64, 19.82], [3.31, 4.73, 30.89], [4.05, 6.96, 29.48], [3.31, 4.73, 28.11], [4.05, 6.96, 26.69], [3.31, 4.73, 25.27], [2.56, 2.5, 23.93], [3.33, 4.72, 22.51], [3.94, 6.84, 20.96], [3.44, 4.36, 19.81], [6.28, 6.22, 30.89], [7.02, 1.02, 29.48], [6.28, 6.22, 28.11], [7.02, 1.02, 26.69], [6.28, 6.22, 25.27], [5.54, 3.99, 23.88], [6.27, 6.22, 22.46], [6.9, 1.1, 20.96], [6.21, 6.24, 19.76], [0.34, 3.25, 30.89], [1.08, 5.48, 29.48], [0.34, 3.25, 28.11], [1.08, 5.48, 26.69], [0.34, 3.25, 25.27], [7.02, 1.02, 23.89], [0.34, 3.28, 22.51], [1.13, 5.6, 20.92], [0.72, 3.38, 19.81], [4.79, 1.76, 30.89], [5.54, 3.99, 29.48], [4.79, 1.76, 28.11], [5.54, 3.99, 26.69], [4.79, 1.76, 25.27], [4.05, 6.96, 23.88], [4.79, 1.74, 22.52], [5.67, 3.91, 20.92], [4.45, 1.61, 19.83]], "largest_force_eV_per_A": 0.046}, "run_times": ["structure search with the learned potential PET-MAD and D3 (108 atoms): 111 s on 16 vCPUs (AMD EPYC).", "r²SCAN+rVV10 relaxation of a slab in our DFT code, 3 runs (45 to 108 atoms): 49 to 2,057 s each on 16 vCPUs (AMD EPYC).", "r²SCAN+rVV10 single point of a slab in our DFT code, 3 runs (45 to 108 atoms): 38 to 506 s each on 16 vCPUs (AMD EPYC)."]}